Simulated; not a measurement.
{"formula": "ErOsB4", "space_group": "Pbam", "property": "plasma frequency and Fermi velocity", "method": {"name": "r²SCAN", "program": "Our DFT code and BoltzTraP2 26.3.1", "known_error": "In our tests on 28 metals, its plasma frequencies missed the measured ones by 13% in the median and were mostly too high, most of all in the magnets Fe and FeSn, at 1.7 and 2.6 times the measured."}, "notes": ["BoltzTraP2 interpolated the bands from 402 irreducible k-points. The sums over the Fermi surface are at 300 K, without spin–orbit coupling. The plasma frequency is Drude's, unscreened. All electrons are taken to have one mean free path λ, which isn't calculated. Correlations that make electrons heavier are left out.", "The remaining notes are on the crystal's structure and ground state.", "Er is calculated as trivalent, with its 4f electrons held in the core, so their moment and levels are left out. Its PAW file is pslibrary's, regenerated with an added f projector that was set by agreement with VASP.", "The ground state's values with spin–orbit coupling are our DFT code's without it, plus the changes that VASP finds in r²SCAN, since our DFT code can't add it with our PAW files that hold 4f electrons in the core."], "values": {"plasma_frequency_eV": 2.98, "rms_fermi_velocity_1e5_m_per_s": 5.0, "resistivity_times_mean_free_path_1e-16_ohm_m2": 29.5, "lowest_plasma_frequency_eV": 2.7, "highest_plasma_frequency_eV": 3.12, "resistivity_times_mean_free_path_along_best_axis_1e-16_ohm_m2": 25.8, "resistivity_times_mean_free_path_along_worst_axis_1e-16_ohm_m2": 35.0}, "structure": {"cell": {"a": 5.925, "b": 11.461, "c": 3.547}, "sites": [["Er", "4g", 0.1284, 0.1501, 0], ["Os", "4g", 0.1416, 0.4063, 0], ["B", "4h", 0.0246, 0.6917, 0.5], ["B", "4h", 0.1127, 0.547, 0.5], ["B", "4h", 0.136, 0.9702, 0.5], ["B", "4h", 0.2099, 0.8142, 0.5]], "relaxed_in": "r²SCAN", "starting_structure": "a calculated one from the Materials Project"}, "ground_state": {"method": "r²SCAN", "program": "our DFT code", "energy_above_hull_meV_per_atom": 0, "magnetic_order_without_4f_moments": "none"}, "notes_on_the_results": {"notes": ["The plasma frequency is 3.12 eV along b, 3.11 along a and 2.70 along c, with a root mean square of 2.98. On their own k-mesh, these sums have 0.14 states per eV and atom at the Fermi level.", "The resistivity times λ is 25.8 × 10⁻¹⁶ Ω m² along a, 29.1 along b and 35.0 along c, with a harmonic mean of 29.5."]}, "run_times": {"this_property": ["Our DFT code, r²SCAN single point with band energies, 5 runs (24 atoms, 210 k-points): from 12 s (bands at 66 k-points) to 31 s (bands at 402 k-points) on 16 vCPUs (AMD EPYC), summing to 1.9 min.", "BoltzTraP2, band interpolation and Boltzmann transport, 3 runs (24 atoms, 7 bands): from 3 s (66 irreducible k-points) to 4 s (402 irreducible k-points) on 4 vCPUs (Intel Xeon), summing to 10 s.", "Together these used 31 vCPU-minutes."]}}